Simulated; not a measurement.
{"formula": "EuAmZrVO6", "space_group": "Cm", "property": "Mössbauer parameters", "of": {"nucleus": "151Eu"}, "method": {"name": "r²SCAN", "program": "dft", "known_error": "In our tests its isomer shifts missed 26 measured ones by 1.3 mm/s on average, of a range of 14."}, "notes": ["The parameters are for atoms at rest. Velocities are for the γ ray of 21.54 keV. They are calculated without the U, on the structure and in the magnetic order that r²SCAN+U gave. The coupling is eQVzz, for the ground level's tabulated quadrupole moment Q of +903 mb (Stone, IAEA, INDC(NDS)-0833, 2021).", "The isomer shift is against EuF₃, from the density at the nucleus by a straight line that is fitted to the measured shifts of 26 sites. It spreads the shifts of Eu(II) about half as widely again as they are measured. For Eu(III) it has held only in oxides and a fluoride. Beside Cl and Br, r²SCAN left that ion partly divalent, and its shift 4 mm/s too low. We haven't compared this nucleus's calculated couplings with measured ones.", "Spin–orbit coupling is left out, which can move the gradients at and beside Eu and Am. In our tests it moved some heavy elements' by next to nothing, and Bi's in Bi₂Se₃ by over half.", "The gradients are those of the magnetic state, whose order, uneven filling of the orbitals or slight distortion can give a site a gradient or an asymmetry that the structure's symmetry forbids.", "In a metal, Eu that is really trivalent or of intermediate valence can come out too nearly divalent, with a shift that is several mm/s too low.", "The remaining notes are on the crystal's structure and ground state.", "Nearly all the compounds of Am from which the hull is built are copies of like elements' compounds, so a missing competing phase is likelier than usual.", "r²SCAN can make the volume of a compound of divalent Eu 5% too small.", "A partly filled 5f shell has several states in r²SCAN, and a calculation can end in one that is up to 0.1 eV per atom above the lowest, with another gap and another ranking of the magnetic orders. In our tests against measurement, r²SCAN bound trivalent americium too weakly, by about 0.8 eV for each Am atom, and tetravalent by 0.4. So it can make americium divalent where it really isn't.", "The ground state's moments on americium are the spins alone, without the orbital moments that spin–orbit coupling brings. In trivalent americium, the usual kind, the orbital moment cancels the spin, so americium may really have no moment.", "r²SCAN+U can choose the wrong magnetic order, or give one to a crystal that really has none.", "With a U, an order of the d orbitals can distort a crystal far more than it really does."], "caution": "The crystal's structure or ground state is in some doubt; see the notes after the results.", "structure": {"cell": {"a": 9.745, "b": 5.622, "c": 5.704, "beta": 125.34}, "sites": [["Eu", "2a", 0, 0, 0], ["Am", "2a", 0.4938, 0, 0.4627], ["Zr", "2a", 0.2472, 0, 0.7334], ["V", "2a", 0.7478, 0, 0.2349], ["O", "2a", 0.5017, 0, 0.8934], ["O", "2a", 0.9932, 0, 0.5705], ["O", "4b", 0.1942, 0.2566, 0.4283], ["O", "4b", 0.3008, 0.252, 0.0453]], "relaxed_in": "r²SCAN+U (U = 1 eV on V)", "starting_structure": "a guess, made by putting other elements into another crystal's structure, with its cell estimated from like compounds, by learned potentials and a fit to DFT's volumes"}, "values": {"sites": {"Eu": {"isomer_shift_mm_per_s": -9.1, "quadrupole_coupling_mm_per_s": null}}}, "ground_state": {"method": "r²SCAN+U", "program": "dft", "energy_above_hull_meV_per_atom": 18, "magnetic_order": "ferromagnetic", "kind_of_order_is_decided_in_this_method": false}, "notes_on_the_results": {"notes": ["At Eu the calculation gives a quadrupole coupling eQVzz of −15.96 mm/s, from Vzz = −12.7 along c (towards a neighbouring O) and η = 0.64, with Vzz in 10²¹ V/m².", "No quadrupole coupling is given as a value, since the f shell isn't half full, and this calculation can't be relied on for which of its orbitals are filled.", "No hyperfine field is given, since in our tests at Eu and Gd its contact part was 3 to 8 times the whole measured field.", "The remaining notes are on the crystal's structure and ground state.", "The crystal's relaxation began in space group F-43m with 10 atoms in the primitive cell, and didn't keep that symmetry.", "The magnetic order is undecided, since the lowest states are too close to rank with confidence.", "The electrons with a U may settle in several states, and this is the lowest that a search found in this cell.", "r²SCAN puts europium's filled 4f states too high, which often closes a gap, and then makes its magnetic order unreliable. In that functional the crystal's electrons nearly fill whole bands, so the real one may well be a semiconductor. r²SCAN puts the filled 5f levels of americium too high and the empty ones too low, which can close a gap, and then makes its magnetic order unreliable."]}, "run_times": {"this_property": ["r²SCAN single point (10 atoms, 4×4×4 k-mesh, spin-polarised): 83 s on 4 vCPUs (Intel Xeon).", "r²SCAN single point (10 atoms, 9×9×9 k-mesh, spin-polarised): 2.1 min on 16 vCPUs (Intel Xeon).", "r²SCAN single point with electric field gradients, 2 runs (10 atoms, spin-polarised): 4.9 min (1,584 k-points) and 11 min (15×15×15 k-mesh) on 16 vCPUs (Intel Xeon).", "Together these used 5.0 vCPU-hours."]}}